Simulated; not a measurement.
{"formula": "Ca2Pt2GaGe3", "space_group": "Cm", "property": "plasma frequency and Fermi velocity", "method": {"name": "r²SCAN", "program": "The DFT code and BoltzTraP2 26.3.1", "known_error": "In our tests on 28 metals, its plasma frequencies missed the measured ones by 13% in the median and were mostly too high, most of all in the magnets Fe and FeSn, at 1.7 and 2.6 times the measured."}, "notes": ["BoltzTraP2 interpolated the bands from 2807 irreducible k-points. The sums over the Fermi surface are at 300 K, without spin–orbit coupling. The plasma frequency is Drude's, unscreened. All electrons are taken to have one mean free path λ, which isn't calculated. Correlations that make electrons heavier are left out."], "structure": {"cell": {"a": 10.488, "b": 4.279, "c": 6.776, "beta": 91.13}, "sites": [["Ca", "2a", 0, 0, 0], ["Ca", "2a", 0.1562, 0, 0.4993], ["Pt", "2a", 0.2802, 0, 0.9968], ["Pt", "2a", 0.8763, 0, 0.5056], ["Ga", "2a", 0.4362, 0, 0.3037], ["Ge", "2a", 0.4418, 0, 0.6998], ["Ge", "2a", 0.7143, 0, 0.8004], ["Ge", "2a", 0.7194, 0, 0.2007]], "relaxed_in": "r²SCAN", "starting_structure": "a calculated one from the Open Quantum Materials Database"}, "values": {"plasma_frequency_eV": 4.54, "rms_fermi_velocity_1e5_m_per_s": 6.55, "resistivity_times_mean_free_path_1e-16_ohm_m2": 16.6, "lowest_plasma_frequency_eV": 4.25, "highest_plasma_frequency_eV": 4.79, "resistivity_times_mean_free_path_along_best_axis_1e-16_ohm_m2": 15.1, "resistivity_times_mean_free_path_along_worst_axis_1e-16_ohm_m2": 19.6}, "ground_state": {"method": "r²SCAN", "program": "dft", "energy_above_hull_meV_per_atom": 54, "magnetic_order": "none"}, "notes_on_the_results": {"notes": ["The plasma frequency is 4.79 eV along b, 4.55 at 15° from c and 4.25 at 15° from the normal to the bc plane, with a root mean square of 4.54. On their own k-mesh, these sums have 0.35 states per eV and atom at the Fermi level.", "The resistivity times λ is 15.1 × 10⁻¹⁶ Ω m² along b, 15.8 at 12° from c and 19.6 at 12° from the normal to the bc plane, with a harmonic mean of 16.6."]}, "run_times": {"this_property": ["r²SCAN single point with band energies, 8 runs (8 atoms, 288 k-points): from 15 s (bands at 148 k-points) to 52 s (bands at 1,404 k-points) on 16 vCPUs (AMD EPYC), summing to 4.0 min.", "BoltzTraP2, band interpolation and Boltzmann transport, 4 runs (8 atoms, 4 bands): from 10 s (148 irreducible k-points) to 68 s (2,807 irreducible k-points) on 4 vCPUs (AMD EPYC), summing to 1.7 min.", "Together these used 71 vCPU-minutes."]}}